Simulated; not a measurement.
{"formula": "BeSiAsP", "space_group": "I2_12_12_1", "property": "point defect", "of": {"defect": "Si vacancy"}, "method": {"name": "HSE06 supercell at one k-point, with the atoms held where r²SCAN left them after a search in PBEsol, and corrected for its size", "program": "VASP 6.6.1, with our DFT code for the band gap and the permittivities, and pydefect 0.10.1 for the correction"}, "notes": ["Charges from +2 to −4 were calculated, in a supercell of 48 atoms whose images lie 9.8 Å apart. There, at one mean-value k-point, away from Γ, VASP relaxed 51 defect structures with PBEsol, and then, with r²SCAN, the best at each charge that the defect held. A relaxation stops, often at its first step in the second functional, once it is predicted to gain under 4 meV more in the first or 8 meV in the second, and that gain is counted. One that runs out of steps may have up to 50 meV left. The size correction (after Kumagai and Oba) uses a static permittivity of 10.1 to 10.5 by axis.", "VASP then ran HSE06 on six of the defect's structures and on the perfect cell, with the atoms held. Those are the states that were stable in r²SCAN or might become so, and the hybrid hasn't tested any other charge. The valence-band top is the perfect cell's highest level, moved by r²SCAN's step from its k-point to the true top, and the gap of 1.5 eV is HSE06's by our DFT code.", "The remaining notes are on the crystal's structure and ground state.", "The gap in r²SCAN is typically 20 to 30% too narrow, by our tests."], "caution": "Some of these results are doubtful; see the notes after them.", "structure": {"cell": {"a": 5.221, "b": 5.233, "c": 10.416}, "sites": [["Be", "4c", 0, 0.25, 0.119], ["Si", "4c", 0, 0.25, 0.6213], ["As", "4a", 0.7692, 0, 0.25], ["P", "4b", 0.25, 0.0107, 0]], "relaxed_in": "r²SCAN", "starting_structure": "a calculated one from the Open Quantum Materials Database"}, "values": {"host_band_gap_eV": 1.53, "stable_charges": [2, 1, 0], "further_charges_may_be_stable": true, "transition_levels": [{"charges": "+2/+1", "above_valence_band_eV": 0.18, "below_conduction_band_eV": 1.34}, {"charges": "+1/0", "above_valence_band_eV": 0.66, "below_conduction_band_eV": 0.87}]}, "ground_state": {"method": "r²SCAN", "program": "our DFT code", "energy_above_hull_meV_per_atom": 8, "magnetic_order": "none"}, "notes_on_the_results": {"notes": ["As the Fermi level rises through the gap, the defect's charge goes from +2 to +1, then 0. (+2/+1) lies 0.18 eV above the valence-band top and 1.34 eV below the conduction-band bottom. (+1/0) lies 0.66 eV above the valence-band top and 0.87 eV below the conduction-band bottom. No negative state was found to be stable in the gap (though the crossing (0/−2) lies only 0.16 eV inside the conduction band).", "Counting from the valence-band top, the study from r²SCAN's energies, in the same gap, has (+2/+1) at 0.19 eV; (+1/0) at 0.69 eV.", "At a charge of 0, one As atom nearby moves 2.1 Å, into the empty site, and then has 2 P at 2.37 Å and 1 As at 2.49 Å. At a charge of +1, with one unpaired electron and 43% of the atoms' spin on one Si, one As atom nearby moves 2.0 Å, into the empty site, and then has 2 P at 2.38 Å and 1 As at 2.47 Å. At a charge of +2, one As atom nearby moves 2.0 Å, into the empty site, and then has 2 P at 2.38 Å and 1 As at 2.46 Å.", "At a charge of −2 or above, the vacancy's holes can bond the anions around it in many ways. So further starting structures brought those anions together, or moved one towards the empty site. The most promising new structures, if any, were also relaxed in r²SCAN, and count where it finds them clearly lower. A still lower one isn't ruled out. That near the valence-band top, and at so high a charge, (+2/+1) may not lie in the gap at all, given the error of the correction for the cell's size.", "At a charge of 0, +1 and +2 it has in effect become As on Si's site beside a vacancy of As. No barrier to that change was calculated, so a plain vacancy may persist, with other levels. Only the nearest neighbours are listed, so longer bonds may be left out.", "The study in r²SCAN has these doubts, which the hybrid hasn't tested. With the Fermi level at the conduction-band bottom, Be on Si's site and a distant vacancy of Be together cost 1.6 eV less, so there this vacancy may turn into such a pair.", "Another form of this crystal is 5 meV per atom lower, so this one may be unstable to a distortion that this supercell can't hold."], "on_the_method": {"known_error": "This sort of defect wasn't checked systematically, but donors' levels deeper than 0.1 eV were 0.3 eV from measured ones on average, and anion vacancies' 0.5 eV."}}, "run_times": {"this_property": ["Our DFT code, r²SCAN single point (8 atoms, 72 k-points): 6 s on 4 vCPUs (AMD EPYC).", "Our DFT code, HSE06 single point with band energies, 2 runs (8 atoms, 5×5×5 k-mesh): 47 s (bands at 2 k-points) and 49 s (bands at 1 k-point) on 16 vCPUs (AMD EPYC).", "Our DFT code, r²SCAN single point with band energies (8 atoms, 128 k-points, bands at 4 k-points): 9 s on 4 vCPUs (AMD EPYC).", "Our DFT code, r²SCAN DFPT Γ-point phonons, permittivity and Born charges with their ground state (8 atoms, 144 k-points, 9×9×9 k-mesh for the density and further k-points of its own for the field's response): 36 s on 16 vCPUs (AMD EPYC).", "pydefect, finite-size charge corrections, 51 runs: 2 to 3 s each on 4 vCPUs (AMD EPYC), summing to 1.9 min.", "Its runs, timed or not, include those on the perfect crystal, and the semilocal search for the defect's structures."]}}